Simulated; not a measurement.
{"formula": "BaSrGa2Al2", "space_group": "P4mm", "property": "electric field gradients and quadrupole couplings", "method": {"name": "r²SCAN", "program": "dft", "known_error": "In our tests on 74 crystals, 83 quadrupole couplings of various elements lay typically 10% from the measured ones, and within 25% four times in five, though small ones can be far off."}, "notes": ["The gradients are for atoms at rest. Vzz is the tensor's principal value of largest size. A coupling is the size of eQVzz/h, for the isotope's tabulated quadrupole moment Q (Stone, IAEA, INDC(NDS)-0833, 2021). A site's number counts its element's sites in the structure's order."], "caution": "Some of these results are doubtful; see the notes after them.", "structure": {"cell": {"a": 4.441, "c": 8.056}, "sites": [["Ba", "1a", 0, 0, 0], ["Sr", "1b", 0.5, 0.5, 0.3573], ["Ga", "1a", 0, 0, 0.4708], ["Ga", "1b", 0.5, 0.5, 0.8613], ["Al", "2c", 0.5, 0, 0.6677]], "relaxed_in": "r²SCAN", "starting_structure": "a calculated one from the Open Quantum Materials Database"}, "values": {"sites": {"Ba": {"Vzz_1e21_V_per_m2": 1.01, "asymmetry": 0.0, "isotope": "137Ba", "quadrupole_coupling_size_MHz": 5.79, "highest_NQR_line_MHz": 2.89}, "Sr": {"Vzz_1e21_V_per_m2": 3.23, "asymmetry": 0.0, "isotope": "87Sr", "quadrupole_coupling_size_MHz": 23.8, "highest_NQR_line_MHz": 3.97}, "Ga1": {"Vzz_1e21_V_per_m2": -0.34, "asymmetry": 0.0, "isotope": "69Ga", "quadrupole_coupling_size_MHz": 1.43, "highest_NQR_line_MHz": 0.713}, "Ga2": {"Vzz_1e21_V_per_m2": 0.28, "asymmetry": 0.0, "isotope": "69Ga", "quadrupole_coupling_size_MHz": 1.17, "highest_NQR_line_MHz": 0.586}, "Al": {"Vzz_1e21_V_per_m2": -1.61, "asymmetry": 0.24, "Vzz_axis": "along c", "isotope": "27Al", "quadrupole_coupling_size_MHz": 5.72, "highest_NQR_line_MHz": 1.7}}}, "ground_state": {"method": "r²SCAN", "program": "dft", "energy_above_hull_meV_per_atom": 13, "magnetic_order": "none"}, "notes_on_the_results": {"notes": ["By Löwdin's projections, Al's p orbital along the axis of Vzz holds 0.73 electrons, and the two across it 0.62 each on average. These counts move charge from anions to cations, so they compare only between sites with like neighbours, and to about 0.03 electron. In our tests an imbalance of under 0.2 electron followed the gradient poorly.", "At Ba, Sr, Ga1 and Ga2, a coarser mesh of k-points may change the gradient by up to a quarter, or by 0.04 × 10²¹ V/m² where it is small."]}, "run_times": {"this_property": ["r²SCAN single point with electric field gradients (6 atoms, 2,366 k-points): 12 s on 16 vCPUs (AMD EPYC).", "r²SCAN single point with electric field gradients (6 atoms, 1,152 k-points): 24 s on 4 vCPUs (AMD EPYC).", "r²SCAN single point (6 atoms, 576 k-points): 26 s on 4 vCPUs (AMD EPYC).", "Together these used 6.5 vCPU-minutes."]}}